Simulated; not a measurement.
{"formula": "Tm3GaO6", "space_group": "Cmc2_1", "property": "effective masses", "method": {"name": "r²SCAN without spin–orbit coupling or phonons, as the bare bands' conductivity masses, averaged over each edge's carriers at 300 K", "program": "Our DFT code and BoltzTraP2 26.3.1", "known_error": "We have no test with 4f electrons in the core, and in our tests against HSE06 with spin–orbit coupling, r²SCAN's mean masses were 8% off for the electrons of 12 semiconductors and 13% off for the holes of nine, which were mostly too light."}, "notes": ["A carrier's mass is the harmonic mean over directions.", "The distance to the next band is the least at one k-point, among the states within 0.1 eV of the edge.", "Real 4f levels, which are left out, can lie within the gap, and then take the place of a band edge.", "Coordinates of k are in the reciprocal axes of the conventional cell.", "The remaining notes are on the crystal's structure and ground state.", "Tm is calculated as trivalent, with its 4f electrons held in the core, so their moment and levels are left out. Its PAW file is pslibrary's, regenerated with an added f projector that was set by agreement with VASP.", "Tm's empty 4f level may really lie below the conduction band, and narrow the gap.", "The gap in r²SCAN is usually too narrow, unless a real 4f level lies inside it."], "structure": {"cell": {"a": 8.674, "b": 10.874, "c": 5.319}, "sites": [["Tm", "4a", 0, 0.1015, 0], ["Tm", "8b", 0.1929, 0.3951, 0.0493], ["Ga", "4a", 0, 0.3063, 0.5787], ["O", "4a", 0, 0.2839, 0.2379], ["O", "4a", 0, 0.462, 0.7271], ["O", "8b", 0.1596, 0.235, 0.7617], ["O", "8b", 0.1606, 0.0178, 0.275]], "relaxed_in": "r²SCAN", "starting_structure": "a calculated one from the Alexandria database"}, "values": {"electron_mass_mₑ": 0.45, "electron_masses_by_direction_mₑ": {"along c": 0.42, "along a": 0.46, "along b": 0.46}, "electron_density_of_states_mass_mₑ": 0.44, "effective_density_of_conduction_states_at_300_K_per_cm3": 7.2e+18, "conduction_bottom_at": "Γ", "distance_to_the_next_conduction_band_eV": 1.14, "hole_mass_mₑ": 2.1, "hole_masses_by_direction_mₑ": {"along c": 0.79, "along b": 9.9, "along a": 15}, "hole_density_of_states_mass_mₑ": 4.4, "effective_density_of_valence_states_at_300_K_per_cm3": 2.4e+20, "valence_top_at": "zone-boundary point k = (0, 1, 0)", "distance_to_the_next_valence_band_eV": 0.08}, "ground_state": {"method": "r²SCAN", "program": "our DFT code", "energy_above_hull_meV_per_atom": 7, "magnetic_order_without_4f_moments": "none"}, "run_times": {"this_property": ["Our DFT code, r²SCAN single point with band energies, 5 runs (20 atoms, 48 k-points): from 12 s (bands at 45 k-points) to 48 s (bands at 320 k-points) on 16 vCPUs, summing to 2.8 min.", "Our DFT code, r²SCAN single point with band energies (20 atoms, 48 k-points, bands at 31 k-points): 48 s on 4 vCPUs (Intel Xeon).", "BoltzTraP2, band interpolation and Boltzmann transport (20 atoms, 5 bands, 517 irreducible k-points): 13 s on 4 vCPUs (AMD EPYC).", "Together these used 49 vCPU-minutes."]}}